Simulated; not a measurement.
{"formula": "K3Ag3P2", "space_group": "R-3m", "property": "relaxed structure and formation energy", "method": {"name": "r²SCAN+rVV10", "program": "dft"}, "notes": ["A learned potential took the relaxation's first steps, and DFT finished it. No distortion of lower symmetry was looked for, except any that an order of spins or orbitals brings, so the crystal may be unstable against one.", "The hull is built from a list of measured and predicted phases of these elements, in the same method. Most of those were relaxed by a learned potential and then loosely by DFT, which in a few left the potential's cell as it was.", "In our tests the cohesive energies of 22 transition metals missed by 0.4 eV per atom on average, and a compound carries its elements' errors in proportion.", "A label such as K1 counts that element's sites, in the structure's order.", "The formation energy is relative to bcc K, fcc Ag and black P (measured enthalpies usually start from red P or else from white P, which lies higher).", "Our list of phases has no other structure of this formula, so none was compared.", "The gap in r²SCAN+rVV10 is typically 20 to 30% too narrow, by our tests."], "structure": {"cell": {"a": 5.868, "c": 20.694}, "sites": [["K", "3a", 0, 0, 0], ["K", "6c", 0, 0, 0.4068], ["Ag", "9d", 0.5, 0, 0.5], ["P", "6c", 0, 0, 0.2524]], "relaxed_in": "r²SCAN+rVV10", "before_relaxation": {"source": "a calculated one, made by putting other elements into a structure from the Materials Project or the Crystallography Open Database and relaxing it with the learned potential PET-OMat", "space_group": "R-3m", "cell": {"a": 6.112, "c": 20.556}, "sites": [["K", "3a", 0, 0, 0], ["K", "6c", 0, 0, 0.4066], ["Ag", "9d", 0.5, 0, 0.5], ["P", "6c", 0, 0, 0.2497]]}}, "values": {"formation_energy_eV_per_atom": -0.39, "energy_above_hull_meV_per_atom": 0, "cohesive_energy_eV_per_atom": 2.81, "band_gap_eV": 1.34, "gap_is_direct": true, "least_direct_gap_eV": 1.34, "density_g_per_cm3": 4.06, "volume_Å3_per_atom": 25.71, "magnetic_order": "none", "dimensions_of_bonding": 3, "is_polar": false, "nearest_neighbours_Å": {"Ag–P": 2.45, "K–P": 3.19, "K–K": 3.71}, "neighbours": {"K1": "6 K at 3.71 Å, 6 P at 3.78 Å and 6 Ag at 3.84 Å [KP₆ octahedron, angles 78 to 102°]", "K2": "4 P (1 at 3.19 and 3 at 3.39 Å), 6 Ag at 3.51 Å and 3 K at 3.71 Å", "Ag": "2 P at 2.45 Å (180° apart), 4 Ag at 2.93 Å and 6 K (4 at 3.51 and 2 at 3.84 Å)", "P": "3 Ag at 2.45 Å and 7 K (1 at 3.19, 3 at 3.39 and 3 at 3.78 Å)"}, "lowest_mixture_of_other_formulas": [{"formula": "K2AgP", "space_group": "Cmcm", "share_of_atoms": 0.625, "formation_energy_eV_per_atom": -0.438, "structure_is_from": "the Materials Project"}, {"formula": "Ag", "share_of_atoms": 0.219}, {"formula": "K2P3", "space_group": "Fddd", "share_of_atoms": 0.156, "formation_energy_eV_per_atom": -0.56, "structure_is_from": "the Materials Project"}], "energy_above_that_mixture_meV_per_atom": -29}, "notes_on_the_results": {"notes": ["The relaxed crystal is itself among the listed phases, one built by analogy with a form of K₃Ag₃As₂.", "No moments survive from a start with parallel spins.", "The band gap is direct, at the zone-boundary point k = (0, 0, 1.5). Here k is in the reciprocal axes of the conventional cell."], "on_the_method": {"known_error": "On compounds with a large volume per atom in our tests, it missed measured formation enthalpies by 0.06 eV per atom and volumes by 1.7% on average. Its competing phases and elements may have used any of our builds. Put on one zero, their energies agreed within 0.13 meV per atom in nine of ten, but about one magnetic run in fifty ended in another state."}}, "run_times": {"relaxation_and_ground_state": ["The learned potential PET-MAD, first guess at the structure, which DFT may not use (8 atoms): 9 s on 4 vCPUs (AMD EPYC).", "r²SCAN+rVV10 single point, 2 runs (8 atoms): 6 s (50 k-points, spin-polarised) and 7 s (196 k-points) on 4 vCPUs (Intel Xeon).", "r²SCAN+rVV10 relaxation (8 atoms, 50 k-points, 5 steps): 15 s on 4 vCPUs (Intel Xeon).", "r²SCAN+rVV10 single point with band energies, 2 runs (8 atoms, 4×4×4 k-mesh): 8 s (bands at 12 k-points) and 11 s (bands at 48 k-points) on 4 vCPUs (Intel Xeon).", "Together these used 3.7 vCPU-minutes."]}}